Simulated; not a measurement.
{"formula": "C8H4O4Sn", "space_group": "C2", "property": "large polarons", "method": {"name": "r²SCAN+rVV10, by Fröhlich's model and Feynman's solution of it, from the band masses, the Born charges and the vibrations at Γ, with the response to a field in r²SCAN", "program": "dft", "known_error": "In our tests on six simple semiconductors and halides, the electrons' coupling lay within 20% of the value that follows from measurements in five (listed by Devreese, arXiv:cond-mat/0004497) and was half of it in CuCl (whose measured phonon we took from memory), and holes, edges of d or f bands and compounds of Pb, Bi or Po weren't tested."}, "notes": ["Spin–orbit coupling is left out. Where an edge is made of the levels of Sn, other than s levels, it can change that carrier's mass severalfold, and the other values change with the mass.", "Masses are in electron masses, at the polar phonons' energy from each band edge, and α is the Fröhlich coupling. The model leaves out short-range forces, which can trap a carrier whatever its α.", "Here k is in the reciprocal vectors of the cell that is given.", "The remaining notes are on the crystal's structure and ground state.", "The gap in r²SCAN+rVV10 is typically 20 to 30% too narrow, by our tests."], "values": {"electron_frohlich_coupling": 4.32, "electron_polaron_binding_meV": 148, "electron_polaron_mass_m_e": null, "hole_frohlich_coupling": 7.97, "hole_polaron_binding_meV": null, "hole_polaron_mass_m_e": null, "mean_longitudinal_polar_phonon_meV": 32}, "structure": {"cell": {"a": 14.114, "b": 4.783, "c": 12.671, "beta": 118.56}, "sites": [["Sn", "4c", 0.1362, -0.0147, 0.045], ["H", "4c", 0.0849, 0.0389, 0.6417], ["H", "4c", 0.0999, 0.2273, 0.473], ["H", "4c", 0.2079, 0.6442, 0.296], ["H", "4c", 0.247, 0.0349, 0.4395], ["C", "4c", 0.0199, 0.3993, 0.1557], ["C", "4c", 0.02, 0.9506, 0.6536], ["C", "4c", 0.0401, 0.6277, 0.244], ["C", "4c", 0.0428, 0.739, 0.7377], ["C", "4c", 0.0839, 0.057, 0.4101], ["C", "4c", 0.1445, 0.7332, 0.3102], ["C", "4c", 0.1572, 0.6424, 0.8043], ["C", "4c", 0.1663, 0.9492, 0.3916], ["O", "4c", 0.0736, 0.2927, 0.8946], ["O", "4c", 0.0969, 0.3326, 0.1366], ["O", "4c", 0.1935, 0.4832, 0.7549], ["O", "4c", 0.2189, 0.742, 0.9101]], "relaxed_in": "r²SCAN+rVV10", "starting_structure": "a measured one from the Crystallography Open Database"}, "ground_state": {"method": "r²SCAN+rVV10", "program": "dft", "energy_above_hull_meV_per_atom": 233, "magnetic_order": "none"}, "notes_on_the_results": {"notes": ["ε∞ is 3.36 and ε₀ is 5.67, and 1/ε∞ − 1/ε₀, as a mean over directions, is 0.120. The longitudinal polar modes that screen most lie between 13 and 173 meV. One mean stands for them only roughly.", "Electrons, at the zone-boundary point k = (0.5, 0.5, −0.5): the conductivity mass is 2.5, and α uses ⟨√m⟩² = 2.6. Summed over the polar modes, α is 4.32, and with a mean phonon of 32 meV the length √(ħ/2mω) is 6.8 Å. The polaron is bound by 148 meV, and its mass is 9.6. With the band's anisotropy, the coupling adds to the polaron's mass, to first order, as α = 5.52 would in a round band. By direction and band, the masses run from about 1.1 to 11 or more, so one mass stands for them only roughly. The polaron's mass counts as no value, since at so strong a coupling it rises steeply with any error in α, and the carrier may trap itself.", "Holes, at a point near k = (0, 0.43, 0.12): the conductivity mass is 5.9, and α uses ⟨√m⟩² = 9.1. Summed over the polar modes, α is 7.97, and with a mean phonon of 33 meV the length √(ħ/2mω) is 3.6 Å. The polaron is bound by 314 meV, and its mass is 600. With the band's anisotropy, the coupling adds to the polaron's mass, to first order, as α = 11.77 would in a round band. By direction and band, the masses run from about 2.9 to 270 or more, so one mass stands for them only roughly. The polaron's binding and mass count as no value, since so strongly coupled a carrier may well trap itself and hop, which a large polaron's model doesn't describe. At the zone-boundary point k = (0.5, 0.5, −0.5) the valence bands are within 0.02 eV of this edge, which a parabola with that conductivity mass wouldn't be, so the holes' values are rough.", "Each band within 0.12 eV of an edge is calculated out to 0.4 Å⁻¹ from it, and interpolated smoothly between the calculated directions. The conductivity mass is from the carriers' mean squared speed in those bands, by Boltzmann's weights. Their kT is set to two fifths of the phonons' energy, so that a parabolic band's current would be carried at that energy.", "For the coupling and the range of masses, a band is taken as a parabola in each direction, which understates α and the polaron's mass where it flattens further out. Where it doesn't reach the phonons' energy, the parabola is fitted where it comes nearest to that, and is rough. In the coupling, a split-off band counts by its Boltzmann factor at 300 K, or is left out if it's over 0.04 eV away and flat in some direction. A polaron's mass is the conductivity mass times the factor that Feynman's whole solution gives for the ellipsoid that best fits its band."]}, "run_times": {"this_property": ["r²SCAN+rVV10 finite-difference Γ-point phonons with their ground state (34 atoms, 48 k-points): 7.3 min on 16 vCPUs (AMD EPYC).", "r²SCAN DFPT permittivity and Born charges with their ground state (34 atoms, 48 k-points, further k-points of its own for the field's response): 14 s on 16 vCPUs (AMD EPYC).", "r²SCAN+rVV10 single point with band energies, 3 runs (34 atoms, 30 k-points): from 7 s (bands at 1 k-point) to 1.7 min (bands at 393 k-points) on 16 vCPUs, summing to 2.9 min.", "r²SCAN+rVV10 single point with band energies (34 atoms, 30 k-points, bands at 190 k-points): 42 s on 16 vCPUs (Intel Xeon).", "Together these used 3.0 vCPU-hours."]}}